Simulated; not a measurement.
{"formula": "C38H32F2N2Si2", "space_group": "P-1", "property": "band gap", "method": {"name": "HSE06, without phonons or spin–orbit coupling, but for the values that name the coupling", "program": "dft", "known_error": ""}, "notes": ["Coordinates of k are in the reciprocal axes of the conventional cell."], "values": {"band_gap_eV": 2.94, "gap_type": "indirect", "valence_top_at": "zone-boundary point k = (0, 0, 0.5)", "conduction_bottom_at": "zone-boundary point k = (0.5, −0.5, 0)", "least_direct_gap_eV": 3.09, "least_direct_gap_at": "Γ", "band_gap_with_spin_orbit_eV": 2.94}, "structure": {"cell": {"a": 7.775, "b": 8.803, "c": 11.21, "alpha": 94.01, "beta": 105.1, "gamma": 97.41}, "sites": [["N", "2i", 0.0475, 0.0517, 0.0414], ["H", "2i", 0.0215, 0.5798, 0.2323], ["H", "2i", 0.0204, 0.9516, 0.7423], ["H", "2i", 0.1105, 0.841, 0.1768], ["H", "2i", 0.121, 0.7467, 0.4145], ["H", "2i", 0.1452, 0.4554, 0.6128], ["H", "2i", 0.1353, 0.6836, 0.8374], ["H", "2i", 0.2032, 0.9486, 0.5938], ["H", "2i", 0.3044, 0.7258, 0.9813], ["H", "2i", 0.3289, 0.4526, 0.4658], ["H", "2i", 0.351, 0.6355, 0.8499], ["H", "2i", 0.3321, 0.9973, 0.4119], ["H", "2i", 0.381, 0.5245, 0.1157], ["H", "2i", 0.3499, 0.1534, 0.8962], ["H", "2i", 0.3798, 0.3205, 0.7321], ["H", "2i", 0.461, 0.7551, 0.4219], ["H", "2i", 0.4788, 0.9116, 0.9072], ["Si", "2i", 0.3205, 0.2448, 0.2466], ["C", "2i", -0.0003, 0.2382, 0.8853], ["C", "2i", 0.0169, 0.138, 0.3354], ["C", "2i", 0.0404, 0.7471, 0.4803], ["C", "2i", 0.0505, 0.3835, 0.8549], ["C", "2i", 0.0871, 0.8603, 0.5809], ["C", "2i", 0.0882, 0.1953, 1.0006], ["C", "2i", 0.1089, 0.3654, 0.5356], ["C", "2i", 0.1688, 0.2499, 0.3502], ["C", "2i", 0.1913, 0.4869, 0.9359], ["C", "2i", 0.2122, 0.3643, 0.4513], ["C", "2i", 0.2245, 0.2984, 0.0868], ["C", "2i", 0.2478, 0.6417, 0.8997], ["C", "2i", 0.2757, 0.4424, 0.0514], ["C", "2i", 0.4017, 0.9652, 0.344], ["C", "2i", 0.4173, 0.0619, 0.252], ["C", "2i", 0.4202, 0.1201, 0.8291], ["C", "2i", 0.4372, 0.2146, 0.737], ["C", "2i", 0.4733, 0.8281, 0.3495], ["C", "2i", 0.5073, 0.0164, 0.1654], ["F", "2i", 0.4844, 0.3848, 0.3076]], "relaxed_in": "r²SCAN+rVV10", "starting_structure": "a measured one from the Crystallography Open Database"}, "ground_state": {"method": "r²SCAN+rVV10", "program": "dft", "energy_above_hull_meV_per_atom": 215, "band_gap_eV": 2.19, "magnetic_order": "none"}, "notes_on_the_results": {"notes": ["Spin–orbit coupling doesn't change the gap in r²SCAN on this structure, and so is taken not to change HSE06's."]}, "run_times": {"this_property": ["HSE06 single point with band energies (76 atoms, 12 k-points, bands at 7 k-points): 57 s on 32 vCPUs (Intel Xeon).", "r²SCAN single point, 2 runs (76 atoms): 8 s (12 k-points) and 28 s (60 k-points) on 16 vCPUs (AMD EPYC).", "r²SCAN single point with band energies, 2 runs (76 atoms, 12 k-points): 23 s (bands at 55 k-points) and 30 s (bands at 81 k-points) on 16 vCPUs (AMD EPYC).", "r²SCAN+SOC single point with band energies (76 atoms, 12 k-points, with a search for the band edges over many further k-points): 29 s on 16 vCPUs (AMD EPYC).", "Together these used 62 vCPU-minutes.", "Of these, the runs added for a study of the band edges with spin–orbit coupling (methods run: r²SCAN, r²SCAN+SOC) used 31 vCPU-minutes.", "A calculation may also rest on runs that weren't added for it."]}}